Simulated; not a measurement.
{"formula": "Sr2Mg3Zn2", "space_group": "C2/m", "property": "phonon-limited electrical resistivity", "method": {"name": "Harmonic phonons and their coupling to the electrons by linear response in r²SCAN, without spin–orbit coupling, and then the Boltzmann equation, whose result our own script scales to the converged plasma energy", "program": "dft", "known_error": "In our tests it gave 0.35 to 1.6 times the measured resistivities of 37 compounds, and typically 0.85 times."}, "notes": ["The mesh of phonons stands for a supercell 14 Å wide. The electrons' smearing of 0.4 eV, with which the phonons were calculated, can hide a weak charge-density wave. For the sums over the Fermi surface, the phonons and their coupling were interpolated onto a much denser mesh.", "The resistivity that is given without an axis is the inverse of the conductivity's mean over directions, the mean free path is a mean too, and the plasma energy a root mean square.", "In our tests on 20 superconductors, λ in r²SCAN was typically 1.5 times the value inferred from experiment."], "caution": "Some of these results are doubtful; see the notes after them.", "values": {"resistivity_300K_microohm_cm": 24, "principal_resistivity_300K_microohm_cm": [18, 22, 45], "directions_of_principal_resistivity": ["along b", "at 58° to c", "at 30° to a"], "resistivity_rise_300K_percent_per_K": 0.35, "resistivity_77K_microohm_cm": 4.6, "resistivity_of_8nm_wire_along_best_of_three_axes_300K_microohm_cm": 29, "current_weighted_mean_free_path_300K_nm": 6.8, "drude_lifetime_300K_fs": 9.5, "electronic_thermal_conductivity_by_wiedemann_franz_300K_W_per_m_K": 30, "plasma_energy_eV": 4.6, "principal_plasma_energy_eV": [3.4, 4.8, 5.3], "directions_of_principal_plasma_energy": ["at 30° to a", "at 58° to c", "along b"], "root_mean_square_fermi_speed_1e6_m_per_s": 0.57, "states_of_both_spins_at_fermi_level_per_eV_per_atom": 0.69, "electron_phonon_coupling_lambda": 0.46, "transport_electron_phonon_coupling": 0.46, "phonon_energy_below_which_half_of_the_transport_coupling_lies_meV": 12, "phonon_energy_below_which_half_of_the_resistivity_at_77K_lies_meV": 10}, "structure": {"cell": {"a": 11.678, "b": 4.596, "c": 8.053, "beta": 118.36}, "sites": [["Sr", "4i", 0.3634, 0, 0.2255], ["Mg", "2a", 0, 0, 0], ["Mg", "4i", 0.145, 0, 0.4315], ["Zn", "4i", 0.3596, 0, 0.7982]], "relaxed_in": "r²SCAN", "starting_structure": "a calculated one from the Alexandria database"}, "ground_state": {"method": "r²SCAN", "program": "dft", "energy_above_hull_meV_per_atom": 17, "magnetic_order": "none"}, "notes_on_the_results": {"notes": ["The density of states is averaged over much less than 0.1 eV, and a mean over that range differs from it.", "In μΩ cm, the resistivity is 1207 times the transport coupling, λ_tr, over the square of the plasma energy in eV, times 0.97 for how fully 300 K excites the phonons, and times 0.95 for the rest: the current favours the states that scatter least, and the bands change within kT of the Fermi level. The rise with temperature and the value at 77 K are by Ziman's formula, which at 77 K lay 10 to 80% above the full Boltzmann equation in our tests.", "The wire is a square one along b, the best of three directions at right angles, whose walls scatter every electron diffusely. Wires in other directions may differ: in our two tests on cubic metals, they gave up to 7% more in NiAl, and about twice as much in ReO₃.", "The mean free path isn't scaled to the converged plasma energy, and its convergence with the mesh for the Fermi surface wasn't checked. With an eighth of the points on the mesh for the Fermi surface, the resistivity comes out 1% lower, and changes by up to 3% along single directions, and the wire's differs by 2%. The full mesh's density of states is within 3% of the converged one. The phonons' own mesh wasn't refined. At q = (0, 0, 0.5), q = (0.5, 0.5, 0), q = (0.5, 0.5, 0.5), q = (0.5, 0.5, −0.5) and q = (1, 0, 0) in the reciprocal axes of the cell that is given, where a distortion would double the primitive cell, the phonons are merely interpolated, so an instability there could be missed."]}, "run_times": {"this_property": ["r²SCAN single point, 2 runs (7 atoms): 9 s (60 k-points) and 27 s (450 k-points) on 4 vCPUs (Intel Xeon).", "r²SCAN relaxation (7 atoms, 192 k-points, 5 steps): 28 s on 16 vCPUs (Intel Xeon).", "r²SCAN DFPT electron–phonon coupling with its ground state, Boltzmann resistivity and Eliashberg equations (7 atoms, 96 k-points, 12-point q-mesh, 2,592-point fine k- and q-mesh): 29 min on 60 vCPUs (Intel Xeon).", "Together these used 29 vCPU-hours."]}}